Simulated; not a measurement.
{"formula": "Ag7NbS6", "space_group": "Pc", "property": "relaxed structure and formation energy", "method": {"name": "r²SCAN", "program": "dft", "known_error": "On compounds other than oxides and halides in our tests, it missed measured formation enthalpies by 0.06 eV per atom and volumes by 1.6% on average. Its competing phases and elements may have used any of our builds. Put on one zero, their energies agreed within 0.13 meV per atom in nine of ten, but about one magnetic run in fifty ended in another state."}, "notes": ["The hull is built from a list of measured and predicted phases of these elements, in the same method. Most of those were relaxed by a learned potential and then loosely by DFT, which in a few left the potential's cell as it was.", "In our tests the cohesive energies of 22 transition metals missed by 0.4 eV per atom on average, and a compound carries its elements' errors in proportion.", "A label such as Ag1 counts that element's sites, in the structure's order.", "The formation energy is relative to fcc Ag, bcc Nb and orthorhombic S₈.", "r²SCAN puts Cu's and Ag's filled d levels too high, so such a compound's gap is typically 0.6 to 1.1 eV too narrow, and can close."], "caution": "Some of these results are doubtful; see the notes after them.", "structure": {"cell": {"a": 7.598, "b": 7.315, "c": 13.208, "beta": 125.82}, "sites": [["Ag", "2a", 0, 0.0079, 0], ["Ag", "2a", 0.1468, 0.417, 0.7854], ["Ag", "2a", 0.3162, 0.4511, 0.6336], ["Ag", "2a", 0.4024, 0.16, 0.2181], ["Ag", "2a", 0.416, 0.0613, 0.9904], ["Ag", "2a", 0.6742, 0.1464, 0.7293], ["Ag", "2a", 0.7911, 0.3722, 0.9389], ["Nb", "2a", 0.6815, 0.2569, 0.5015], ["S", "2a", 0.1736, 0.2915, -0.0099], ["S", "2a", 0.3077, 0.2479, 0.3751], ["S", "2a", 0.4223, 0.2085, 0.782], ["S", "2a", 0.808, 0.2722, 0.3776], ["S", "2a", 0.765, 0.4846, 0.118], ["S", "2a", 0.8312, 0.0017, 0.6318]], "relaxed_in": "r²SCAN", "before_relaxation": {"source": "a calculated one from the Materials Project", "space_group": "Pc", "cell": {"a": 7.736, "b": 7.453, "c": 13.354, "beta": 124.77}, "sites": [["Ag", "2a", 0, 0.0132, 0], ["Ag", "2a", 0.0034, 0.2835, 0.7916], ["Ag", "2a", 0.1727, 0.4571, 0.6612], ["Ag", "2a", 0.3899, 0.1806, 0.2426], ["Ag", "2a", 0.4111, 0.085, 0.9645], ["Ag", "2a", 0.6077, 0.1008, 0.7047], ["Ag", "2a", 0.798, 0.3794, 0.92], ["Nb", "2a", 0.6989, 0.2558, 0.5133], ["S", "2a", 0.203, 0.2855, 0.0227], ["S", "2a", 0.337, 0.2576, 0.4085], ["S", "2a", 0.4405, 0.2323, 0.794], ["S", "2a", 0.8001, 0.2549, 0.3773], ["S", "2a", 0.8113, 0.4774, 0.1244], ["S", "2a", 0.8411, 0.0016, 0.6419]]}}, "values": {"formation_energy_eV_per_atom": -0.346, "energy_above_hull_meV_per_atom": 29, "cohesive_energy_eV_per_atom": 3.51, "band_gap_eV": 1.18, "gap_is_direct": true, "least_direct_gap_eV": 1.18, "density_g_per_cm3": 5.8, "volume_Å3_per_atom": 21.26, "magnetic_order": "none", "dimensions_of_bonding": 3, "is_polar": true, "nearest_neighbours_Å": {"Nb–S": 2.28, "Ag–S": 2.41}, "neighbours": {"Ag1": "3 S (1 at 2.49, 1 at 2.50 and 1 at 2.70 Å), 3 Ag (1 at 2.93, 1 at 2.96 and 1 at 3.09 Å) and 1 Nb at 3.11 Å", "Ag2": "4 S at 2.51 to 2.75 Å and 1 Ag at 2.96 Å [AgS₄, with angles of 97 to 133°]", "Ag3": "2 S at 2.41 and 2.43 Å (172° apart) and 3 Ag (1 at 2.96, 1 at 2.99 and 1 at 3.15 Å)", "Ag4": "4 S at 2.62 to 2.80 Å, 4 Ag (1 at 2.93, 2 at 2.99 and 1 at 3.15 Å) and 1 Nb at 3.12 Å", "Ag5": "4 S (3 at 2.49 to 2.60 and 1 at 2.98 Å), 2 Ag at 2.98 and 3.15 Å and 1 Nb at 3.03 Å [AgS₄, with angles of 87 to 135°]", "Ag6": "3 S (1 at 2.43, 1 at 2.45 and 1 at 3.33 Å, the nearest two 160° apart), 5 Ag at 2.88 to 3.15 Å and 1 Nb at 3.15 Å [2 more S at 3.45 to 3.48 Å]", "Ag7": "4 S at 2.60 to 2.75 Å, 2 Ag at 2.88 and 2.96 Å and 1 Nb at 3.09 Å [AgS₄, with angles of 91 to 128°]", "Nb": "4 S at 2.28 to 2.34 Å and 5 Ag at 3.03 to 3.15 Å [NbS₄ tetrahedron, angles 105 to 112°]", "S1": "6 Ag at 2.43 to 2.75 Å", "S2, S4 and S6": "1 Nb at 2.30 to 2.34 Å and 3 Ag at 2.45 to 2.75 Å", "S3": "6 Ag at 2.41 to 2.98 Å", "S5": "1 Nb at 2.28 Å and 3 Ag (1 at 2.51, 1 at 2.62 and 1 at 3.33 Å)"}, "lowest_mixture_of_other_formulas": [{"formula": "Ag3NbS4", "space_group": "P-43m", "share_of_atoms": 0.571, "formation_energy_eV_per_atom": -0.563, "structure_is_by_analogy": true}, {"formula": "Ag2S", "space_group": "Cmcm", "share_of_atoms": 0.429, "formation_energy_eV_per_atom": -0.125, "structure_is_from": "the Materials Project"}], "energy_above_that_mixture_meV_per_atom": 29}, "measured": ["Measured: volume 20.50 Å³/atom (diffraction)."], "notes_on_the_results": {"notes": ["DFT reaches this structure both by itself and after a learned potential has taken the relaxation's first steps. No distortion of lower symmetry was looked for, except any that an order of spins or orbitals brings, so the crystal may be unstable against one.", "The crystal's relaxation moved far from the starting structure.", "Through its 2 to 4 S, each Ag shares edges with 0 to 2 Ag and 0 to 1 Nb, and corners with 9 to 14 Ag (Ag–S–Ag 69 to 165°) and 0 to 2 Nb. Through its 4 S, Nb shares edges with 5 Ag, and corners with 2 Ag.", "Another structure of this formula, one from the Materials Project in space group Pc too but with its atoms arranged differently, lies 13 meV per atom above the crystal.", "No moments survive from a start with parallel spins.", "The band gap is direct, at Γ."]}, "run_times": {"relaxation_and_ground_state": ["The learned potential PET-MAD, first guess at the structure, which DFT may not use (28 atoms): 21 s on 4 vCPUs (AMD EPYC).", "r²SCAN single point, 3 runs (28 atoms): from 25 s (18 k-points, spin-polarised) to 32 s (72 k-points) on 16 vCPUs (AMD EPYC), summing to 83 s.", "r²SCAN relaxation, 2 runs (28 atoms): 31 s (12 k-points, 11 steps) and 68 s (18 k-points, 15 steps) on 16 vCPUs (AMD EPYC).", "r²SCAN single point with band energies (28 atoms, 18 k-points, bands at 53 k-points): 45 s on 16 vCPUs (AMD EPYC).", "r²SCAN single point with band energies (28 atoms, 18 k-points, bands at 5 k-points): 35 s on 4 vCPUs (AMD EPYC).", "Together these used 64 vCPU-minutes."]}}